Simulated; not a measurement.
{"formula": "TiNb4Mn5", "space_group": "P4/mmm", "property": "electric field gradients and quadrupole couplings", "method": {"name": "r²SCAN", "program": "dft", "known_error": "In our tests on 74 crystals, 83 quadrupole couplings of various elements lay typically 10% from the measured ones, and within 25% four times in five, though small ones can be far off."}, "notes": ["The gradients are for atoms at rest. Vzz is the tensor's principal value of largest size. A coupling is the size of eQVzz/h, for the isotope's tabulated quadrupole moment Q (Stone, IAEA, INDC(NDS)-0833, 2021). A site's number counts its element's sites in the structure's order."], "caution": "Some of these results are doubtful; see the notes after them.", "structure": {"cell": {"a": 3.036, "c": 15.151}, "sites": [["Ti", "1a", 0, 0, 0], ["Nb", "2g", 0, 0, 0.1958], ["Nb", "2g", 0, 0, 0.3986], ["Mn", "1d", 0.5, 0.5, 0.5], ["Mn", "2h", 0.5, 0.5, 0.0993], ["Mn", "2h", 0.5, 0.5, 0.2994]], "relaxed_in": "r²SCAN", "starting_structure": "a calculated one from the Alexandria database"}, "values": {"sites": {"Ti": {"Vzz_1e21_V_per_m2": -0.48, "asymmetry": 0.0, "isotope": "49Ti", "quadrupole_coupling_size_MHz": 2.85, "highest_NQR_line_MHz": 0.611}, "Nb1": {"Vzz_1e21_V_per_m2": 0.41, "asymmetry": 0.0, "Vzz_axis": "along c", "isotope": "93Nb", "quadrupole_coupling_size_MHz": 3.14, "highest_NQR_line_MHz": 0.523}, "Nb2": {"Vzz_1e21_V_per_m2": 0.2, "asymmetry": 0.0, "Vzz_axis": "along c", "isotope": "93Nb", "quadrupole_coupling_size_MHz": 1.51, "highest_NQR_line_MHz": 0.252}, "Mn1": {"Vzz_1e21_V_per_m2": 0.28, "asymmetry": 0.0, "isotope": "55Mn", "quadrupole_coupling_size_MHz": 2.26, "highest_NQR_line_MHz": 0.679}, "Mn2": {"Vzz_1e21_V_per_m2": -0.27, "asymmetry": 0.0, "isotope": "55Mn", "quadrupole_coupling_size_MHz": 2.12, "highest_NQR_line_MHz": 0.636}, "Mn3": {"Vzz_1e21_V_per_m2": -0.03}}}, "ground_state": {"method": "r²SCAN", "program": "dft", "energy_above_hull_meV_per_atom": 56, "magnetic_order": "none"}, "notes_on_the_results": {"notes": ["At Nb2, a coarser mesh of k-points changes the gradient by 21%.", "By Löwdin's projections, Nb1's d orbitals hold 4.41 electrons, and dxy + dx²−y² − (dxz + dyz)/2 − dz² is +0.01, with z along the axis of Vzz; Nb2's d orbitals hold 4.38 electrons, and dxy + dx²−y² − (dxz + dyz)/2 − dz² is +0.01, with z along the axis of Vzz. These counts move charge from anions to cations, so they compare only between sites with like neighbours, and to about 0.03 electron. A positive imbalance makes Vzz more positive, but uneven p orbitals, which aren't counted, often outweigh it.", "At Ti, Mn1, Mn2 and Mn3, a coarser mesh of k-points may change the gradient by up to a quarter, or by 0.04 × 10²¹ V/m² where it is small.", "At Mn3 the asymmetry comes out as 0.00, and 55Mn's coupling and highest NQR line as 0.233 and 0.07 MHz. Only Vzz is given as a value, and it shows only that the gradient is near zero, since in a metal so small a one may be mostly the k-mesh's noise."]}, "run_times": {"this_property": ["r²SCAN single point with electric field gradients (10 atoms, 2,888 k-points): 22 s on 16 vCPUs (AMD EPYC).", "r²SCAN single point with electric field gradients (10 atoms, 1,350 k-points): 38 s on 4 vCPUs (AMD EPYC).", "r²SCAN single point (10 atoms, 676 k-points): 31 s on 4 vCPUs (AMD EPYC).", "Together these used 10 vCPU-minutes."]}}